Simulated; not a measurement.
{"formula": "CuWO4", "space_group": "P2/c", "property": "vacancy", "of": {"defect": "O vacancy", "site": ["O", "4g", 0.2495, 0.1089, 0.8691], "charge": 0}, "method": {"name": "r²SCAN supercell, relaxed in a fixed cell", "program": "dft", "known_error": "In 25 pure metals the vacancy's energy was 0.3 eV from the measured one on average and up to 1.1 eV off, and O's in twelve oxides 0.8 eV and up to 1.9; no alloy or metallic compound was checked, and of magnetic compounds only two oxides, whose O vacancies were 0.3 and 0.9 eV too high."}, "notes": ["It is in an antiferromagnetic supercell of 96 atoms that repeats every 10.1 Å.", "In the compound the chemical potential of O is at most its element's, and wherever it is lower, the vacancy costs less by as much.", "Only the neutral defect was calculated, though in a crystal with a gap a charged one may cost less.", "An element's sites are numbered in the order in which the structure lists them.", "The values leave out spin–orbit coupling.", "The remaining notes are on the crystal's structure and ground state.", "r²SCAN can choose the wrong magnetic order, or give one to a crystal that really has none."], "caution": "The crystal's structure or ground state is in some doubt; see the notes after the results.", "structure": {"cell": {"a": 4.684, "b": 5.508, "c": 5.075, "beta": 95.3}, "sites": [["Cu", "2e", 0, 0.1641, 0.25], ["W", "2f", 0.5, 0.6853, 0.25], ["O", "4g", 0.2495, 0.1089, 0.8691], ["O", "4g", 0.2804, 0.3924, 0.4205]], "relaxed_in": "r²SCAN", "starting_structure": "a calculated one from the Materials Project"}, "values": {"formation_energy_with_its_atom_put_in_its_element_eV": 3.11, "the_same_with_no_atom_moved_eV": 4.72, "element_as": "O₂ molecules", "change_of_net_moment_muB": null}, "ground_state": {"method": "r²SCAN", "program": "dft", "energy_above_hull_meV_per_atom": 16, "magnetic_order": "antiferromagnetic"}, "notes_on_the_results": {"notes": ["Of the sites that DFT relaxed, the cheapest is O1.", "Relaxing moves the nearest atoms: 1 W by 0.48 Å outwards; 1 Cu by 0.02 Å outwards.", "It has a net moment of 0.36 μB. This cell's electrons don't divide between the spins in whole numbers, as a lone defect's would, so its moment is unsure. The crystal's gap in r²SCAN is 0.97 eV, and the vacancy leaves 2.0 electrons in levels about 0.1 eV under the conduction band. Further filled levels lie up to about 0.2 eV above the valence band. In so small a cell, the vacancy's energy can lie 0.5 eV from a lone one's.", "A learned potential (PET-OMat) gave DFT its first guesses, and found no other low minimum by pushing the atoms around this vacancy. From the undistorted crystal, DFT reached the same energy. Also relaxed: O2, 0.45 eV higher (its largest move is O's 0.82 Å and its highest filled level lies about 0.9 eV above the valence band).", "The remaining notes are on the crystal's structure and ground state.", "Another structure of this formula, a measured one (COD 2101692) in space group P-1, lies 11 meV per atom below the crystal.", "Without a U, the gap in r²SCAN of a compound with moments on an open d shell can be several times too narrow."]}, "run_times": {"this_property": ["The learned potential PET-OMat, relaxations of a supercell with a vacancy (95 atoms, 2 defect positions): 1.9 min on 16 vCPUs (AMD EPYC).", "r²SCAN relaxation in a fixed cell, 5 runs (8 k-points, spin-polarised): from 1.9 min (96 atoms, 5 steps) to 4.2 min (95 atoms, 8 steps) on 16 vCPUs (AMD EPYC), summing to 15 min.", "r²SCAN single point, 10 runs (spin-polarised): from 16 s (24 atoms, 160 k-points) to 10 min (95 atoms, 40 k-points) on 16 vCPUs (AMD EPYC), summing to 24 min.", "r²SCAN single point (24 atoms, 32 k-points, spin-polarised): 22 s on 4 vCPUs (AMD EPYC).", "Together these used 11 vCPU-hours.", "Its runs, timed or not, include those on the perfect crystal, but not any shared ones behind its element's energy."]}}